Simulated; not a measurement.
{"formula": "C9H8OS", "space_group": "P2_12_12_1", "property": "refractive index and optical absorption", "method": {"name": "r²SCAN+rVV10 by independent particles, moved to HSE06's gap, without excitons, local fields, phonons or spin–orbit coupling", "program": "dft", "known_error": "In our tests on three crystals of molecules or rare-gas atoms the refractive index was 6 to 9% too high, partly because their relaxed cells are denser than the measured ones."}, "notes": ["Local fields, which are strong in a molecule or a molecular ion, would lower the index most along its bonds, and can halve the birefringence, though they hardly changed a carbonate's.", "The onsets rest on HSE06's gap, which is too narrow in such crystals, and leave out excitons, which lower a real edge and so take back much of that error, or reverse it. In our two tests, that gap lay 0.3 and 0.4 eV above the measured edge of absorption.", "Coordinates of k are in the reciprocal axes of the conventional cell.", "The remaining notes are on the crystal's structure and ground state.", "In a crystal of molecules, the gap in r²SCAN+rVV10 was typically 35 to 45% narrower than by G₀W₀ in our tests."], "structure": {"cell": {"a": 5.624, "b": 10.84, "c": 13.028}, "sites": [["C", "4a", 0.0468, 0.2466, 0.0955], ["C", "4a", 0.0658, 0.1214, 0.0769], ["C", "4a", 0.1127, 0.5426, 0.3887], ["C", "4a", 0.1496, 0.793, 0.3502], ["C", "4a", 0.1737, 0.2881, 0.8151], ["C", "4a", 0.1679, 0.9218, 0.3326], ["C", "4a", 0.1717, 0.376, 0.5393], ["C", "4a", 0.1928, 0.4137, 0.8342], ["C", "4a", 0.1792, 0.0322, 0.3209], ["H", "4a", 0.0239, 0.2515, 0.7724], ["H", "4a", 0.0604, 0.4782, 0.806], ["H", "4a", 0.0652, 0.4405, 0.5841], ["H", "4a", 0.1843, 0.3092, 0.0693], ["H", "4a", 0.1408, 0.5983, 0.0411], ["H", "4a", 0.2195, 0.0849, 0.0368], ["H", "4a", 0.1431, 0.2824, 0.5674], ["H", "4a", 0.1908, 0.1307, 0.3129], ["O", "4a", 0.2358, 0.6844, 0.8472], ["S", "4a", 0.0747, 0.3804, 0.4077]], "relaxed_in": "r²SCAN+rVV10", "starting_structure": "a measured one from the Crystallography Open Database"}, "values": {"refractive_index_at_long_wavelengths": 1.82, "electronic_permittivity": 3.31, "refractive_index_at_589_nm": 1.88, "refractive_index_at_589_nm_by_polarisation": {"along a": 1.74, "along b": 2.18, "along c": 1.68}, "birefringence_at_long_wavelengths": 0.419, "birefringence_at_589_nm": 0.497, "abbe_number": 17, "onset_of_direct_absorption_at_1_per_μm_eV": 4.14, "onset_above_band_gap_eV": 0.03, "onset_of_direct_absorption_at_10_per_μm_eV": 4.2, "direct_absorption_at_589_nm_per_μm": 0, "efficiency_of_an_ideal_solar_cell_0.5_μm_thick_by_direct_absorption_percent": 0.0}, "ground_state": {"method": "r²SCAN+rVV10", "program": "dft", "energy_above_hull_meV_per_atom": 310, "magnetic_order": "none"}, "notes_on_the_results": {"notes": ["Every transition is moved up by 0.80 eV, which makes the least direct gap 4.13 eV, as in HSE06. The band gap in HSE06 is 4.11 eV, and without phonons nothing is absorbed between the two.", "The transition across r²SCAN+rVV10's least direct gap, at a point near k = (0.39, 0, 0), is weak: its Kane energy 2|p|²/m is 0.01 eV, as a mean over polarisations (0.04 along a, 0.00 along b and 0.00 along c). The first transition at that point whose mean Kane energy is 1 eV or more lies 0.10 eV higher. But absorption is strong just above that gap, so the transition across the least direct gap doesn't describe the edge.", "Some polarisation reaches 1 per μm at 4.13 eV, and at 4.29 eV all of them do, a spread of 0.16 eV. By axis, it is first reached at 4.29 eV along a, 4.13 eV along b and 4.20 eV along c.", "Up to 11 eV, the mean ε₂, smoothed by 0.1 eV, has peaks of 5.0 at 4.4 eV, 3.8 at 5.3 eV, 3.5 at 6.2 eV and 2.5 at 8.3 eV.", "The remaining notes are on the crystal's structure and ground state.", "Its volume ends 8% smaller than in the measured structure from which it began. The calculation leaves out thermal and zero-point expansion."]}, "run_times": {"this_property": ["HSE06 single point with band energies (76 atoms, 8 k-points, bands at 7 k-points): 60 s on 32 vCPUs (Intel Xeon).", "r²SCAN+rVV10 single point with independent-particle optics (76 atoms, 24 k-points, 12-point k-mesh for the optics, 300 bands, k·p interpolation between the k-points): 1.9 min on 16 vCPUs (Intel Xeon).", "r²SCAN+rVV10 single point with independent-particle optics (76 atoms, 24 k-points, 1 k-point for the optics, 108 empty bands): 65 s on 16 vCPUs (Intel Xeon).", "Together these used 79 vCPU-minutes."]}}